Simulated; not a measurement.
{"what": "The passage of one Co atom through monolayer 1H-MoTe₂ with one Mo vacancy.", "series": ["Metals through monolayer 1H-MoTe₂ with one Mo vacancy (the metal changes)", "Co through openings in monolayer 1H-MoTe₂ (the opening changes)", "Co through sheets with one metal vacancy (the sheet changes)"], "method": "Plane-wave PAW DFT in our DFT code, with a smooth cutoff about 510 eV, Gaussian smearing of 0.01 eV, a dipole correction and a search for lower electronic states at each minimum and top. Structures, and every value that names no other method, are from r²SCAN+rVV10 on Γ alone, at its own lattice constant. The values of HSE06+rVV10, rev-vdW-DF2, RPBE are single points at those structures, and not their own minima or saddles. HSE06's rVV10 has our DFT code's own fitted damping. RPBE has no dispersion. Each value under energies includes the change that r²SCAN+rVV10 gave on a Γ-centred 3×3 k-mesh. The periodic cell is neutral, with one guest, and the sheet free-standing, with no substrate, metal film or field. Energies are static, with no zero-point or thermal terms, and with collinear spin and no spin–orbit coupling.", "search": "The learned potential PET-MAD-S 1.6 proposed the structures: it dropped the atom on up to ten spots of each face (or of one, where they're alike) and put it at 16 random places in the sheet, all within 2.6 Å of the defect's middle. The minima and tops given here were then relaxed in r²SCAN+rVV10, with every atom free and the cell fixed, the tops by a climbing elastic band. The atom was also dropped into the widest channel, and straight over the potential's best landing, in r²SCAN+rVV10 itself. The path is the lowest over all those hops, which may be joined through copies by symmetry. Hops that looked far lower than the highest weren't climbed. No path was tried on which the atom stays behind in place of one of the sheet's, so a lower route may exist. The landings and the path were chosen on the coarser k-mesh. In choosing the deepest minimum, two more within 0.15 eV of the lowest were also compared on the finer one.", "lab_check": "The barriers are unchecked, as we found no measured one for a metal's passage through a known opening. Against related measurements, mostly on supported sheets or bulk crystals, r²SCAN+rVV10 missed two of our marks. Taking a top under the free atom's energy plus 0.3 eV as passable, it gave 4 of 5 reported outcomes (3 of them inferred with DFT's help), but not the only one that was blocked, Au at bilayer silica. For K on graphene it gave a binding 46% (0.46 eV) stronger, and a height just over 7% lower, than those on graphite, against marks of 25% and 7%. It met our marks on 6 bond lengths in graphene's holes (1.2% off on average; 4 are EXAFS fits of N-doped carbon powders) and on adatoms' sites and magnetism (5 of 6 right, but not Co's site).", "known_errors": "The search can miss a lower path or minimum. A second one, with other random starts and twice the effort, moved 5 of 58 random cases' barriers by over 0.1 eV: one down by 0.4 eV (53%), and four up by 8 to 14%. Another learned potential led DFT to a barrier over 0.1 eV lower in 2 of 27 (by 4 to 5%), and to such a deeper minimum in 1 of 28 (by 7% of its binding). Cells about twice as large moved 10 barriers by 0.05 eV on average (1.5% of their mean, but 45% of the smallest), and their binding energies by up to 7%, though the cases that depend most on the k-mesh weren't among them. In 4 cases VASP, on the same structures, differed by up to 0.02 eV in the barrier (at most 8%) and up to 0.13 eV in the binding energy (29% of that one).", "definitions": "A minimum counts if the guest has pulled none of the sheet's atoms from its place and lies within 3.4 Å of the defect's axis, or else only where no other was found. A landing is the lowest such one that an atom dropped from that side relaxed into, which can lie within the sheet, or at which the proposed paths stopped at over 2.3 Å from the middle on that side, if the way from there has the same top. A barrier is the path's top over that landing, so it leaves out the energy to get away again afterwards. The binding energy is the free atom's and the empty sheet's, less that of the deepest minimum that counts, which needn't lie on the path. A height is over the sheet's middle plane, as that lies about the atom. The solid metal is hcp Co.", "empty_sheet": {"cell": "Te42Mo20", "unstrained_lattice_constant_A": 3.54, "faces_are_alike": true, "widest_straight_channel_radius_to_the_nuclei_A": 2.06, "cell_moment_muB": {"r²SCAN+rVV10": 4.0, "HSE06+rVV10": 4.0, "rev-vdW-DF2": 4.0, "RPBE": 4.0}, "highest_filled_and_lowest_empty_level_from_the_upper_vacuum_eV": {"r²SCAN+rVV10": [-4.87, -4.43], "HSE06+rVV10": [-5.09, -4.28]}, "about": "This is the lowest form that was found from starts near the plain cut. One whose atoms have hopped to other sites could be lower.", "largest_move_as_the_opening_relaxed_A": 0.32}, "free_atom_moment_muB": {"r²SCAN+rVV10": 3.0, "HSE06+rVV10": 3.0, "rev-vdW-DF2": 3.0, "RPBE": 3.0}, "outcome": "From above the atom relaxes as far as it does from below, so no barrier was found on the way in. What holds it back is the depth of its minimum. Another drop stopped further out, at a height of 3.0 Å and 4.2 eV higher in r²SCAN+rVV10, and the hop in from there wasn't climbed. In r²SCAN+rVV10 the opening holds the atom 4.7 eV more tightly than the perfect sheet does, so getting away costs more than passing.", "energies": {"barrier_from_above_eV": {"r²SCAN+rVV10": 0.0}, "binding_energy_eV": {"r²SCAN+rVV10": 6.68, "HSE06+rVV10": 5.69, "rev-vdW-DF2": 7.15, "RPBE": 6.23}, "deepest_minimum_over_the_solid_metal_eV": {"r²SCAN+rVV10": -1.79}, "deepest_minimum_over_an_adatom_on_the_perfect_sheet_eV": {"r²SCAN+rVV10": -4.66, "HSE06+rVV10": -4.45, "rev-vdW-DF2": -4.79, "RPBE": -4.6}}, "agreement": {"binding_energy": "The 4 functionals span 1.46 eV (22% of r²SCAN+rVV10's value), and agree on the sign."}, "landing_from_above": {"height_A": -0.0, "nearest_neighbours_A": {"Te": [2.58, 2.58, 2.58, 2.59, 2.6, 2.6]}, "guest_hirshfeld_moment_muB": 0.98, "guest_bader_charge_e": 0.19, "largest_move_of_a_sheet_atom_A": 0.18, "cell_moment_muB": {"r²SCAN+rVV10": 3.0, "HSE06+rVV10": 1.0, "rev-vdW-DF2": 1.0, "RPBE": 1.0}, "highest_filled_and_lowest_empty_level_from_the_upper_vacuum_eV": {"r²SCAN+rVV10": [-4.72, -4.38], "HSE06+rVV10": [-5.03, -4.3]}}, "structures": {"about": "Cartesian positions in Å, from r²SCAN+rVV10, of the guest and of 24 of the sheet's atoms about its way.", "cell": [[15.928, 3.065, 0.0], [-10.619, 12.261, 0.0], [0.0, 0.0, 18.0]], "empty": ["Te 1.80 -1.00 1.67", "Te 1.80 -1.00 -1.67", "Mo -1.86 3.22 0.00", "Te 0.00 1.91 1.51", "Te 0.00 1.90 -1.51", "Te -1.76 5.14 1.86", "Te -1.76 5.14 -1.86", "Mo 3.71 -0.03 0.00", "Mo 1.85 3.23 0.00", "Te 3.54 2.03 1.79", "Te 3.54 2.03 -1.79", "Te 1.76 5.15 1.86", "Te 1.76 5.15 -1.86", "Mo -1.83 -3.14 0.00", "Te 0.00 -4.06 1.80", "Te 0.00 -4.06 -1.80", "Mo -3.72 -0.03 0.00", "Te -1.80 -1.00 1.67", "Te -1.80 -1.00 -1.67", "Te -3.55 2.03 1.79", "Te -3.55 2.03 -1.79", "Mo 1.83 -3.14 0.00", "Te 3.58 -4.09 1.83", "Te 3.57 -4.09 -1.83"], "landing_from_above": ["Co 0.02 0.02 0.00", "Te 1.73 -1.00 1.65", "Te 1.73 -1.00 -1.65", "Mo -1.84 3.16 0.00", "Te 0.00 2.00 1.66", "Te 0.00 2.00 -1.65", "Te -1.77 5.14 1.83", "Te -1.77 5.14 -1.83", "Mo 3.64 0.03 0.00", "Mo 1.84 3.14 0.00", "Te 3.55 2.05 1.81", "Te 3.55 2.05 -1.81", "Te 1.76 5.13 1.82", "Te 1.76 5.13 -1.82", "Mo -1.82 -3.18 0.00", "Te 0.00 -4.09 1.80", "Te 0.00 -4.09 -1.80", "Mo -3.66 0.01 0.00", "Te -1.72 -1.00 1.64", "Te -1.72 -1.00 -1.64", "Te -3.55 2.05 1.81", "Te -3.55 2.05 -1.81", "Mo 1.83 -3.17 0.00", "Te 3.57 -4.10 1.84", "Te 3.57 -4.10 -1.84"]}, "run_times": ["relaxation with r²SCAN+rVV10 in our DFT code (3 atoms): 9 s on 8 vCPUs (AMD EPYC).", "starting structures, relaxed by the learned potential PET-MAD-S 1.6 (62 atoms): 40 s on 4 vCPUs (AMD EPYC).", "r²SCAN+rVV10 relaxations in our DFT code, with searches for lower electronic states, 30 runs (62 to 63 atoms): 270 to 4,759 s each on 16 vCPUs (AMD EPYC).", "a search for resting places and paths, by the learned potential PET-MAD-S 1.6 (63 atoms): 135 s on 8 vCPUs (AMD EPYC).", "single points in our DFT code, with searches for lower electronic states, by r²SCAN+rVV10, rev-vdW-DF2, RPBE, 5 runs (1 to 63 atoms): 174 to 3,580 s each on 16 vCPUs (AMD EPYC, Intel Xeon).", "HSE06+rVV10 single point in our DFT code, started from r²SCAN+rVV10's, with searches for lower electronic states (63 atoms): 149 s on one H100.", "HSE06+rVV10 single point in our DFT code, started from r²SCAN+rVV10's, with searches for lower electronic states (1 atoms): 36 s on one H200.", "HSE06+rVV10 single point in our DFT code, started from r²SCAN+rVV10's, with searches for lower electronic states (62 atoms): 4,788 s on 16 vCPUs (AMD EPYC).", "r²SCAN+rVV10 relaxation of the solid metal in our DFT code (2 atoms): 12 s on 8 vCPUs (AMD EPYC)."]}